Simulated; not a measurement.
{"formula": "CuP2Se", "space_group": "Pbca", "property": "point defect", "of": {"defect": "F on Se's site"}, "method": {"name": "HSE06 supercell at one k-point, with the atoms held where r²SCAN+rVV10 left them after a search in PBEsol, and corrected for its size", "program": "VASP 6.6.1, with our DFT code for the band gap and the permittivities, and pydefect 0.10.1 for the correction"}, "notes": ["Charges from +1 to −1 were calculated, in a supercell of 128 atoms whose images lie 12.9 Å apart. There, at one mean-value k-point, away from Γ, VASP relaxed eleven defect structures with PBEsol, and then, with r²SCAN+rVV10, the best at each charge that the defect held. A relaxation stops, often at its first step in the second functional, once it is predicted to gain under 4 meV more in the first or 8 meV in the second, and that gain is counted. One that runs out of steps may have up to 50 meV left. The size correction (after Kumagai and Oba) uses a static permittivity of 10.3 to 14.8 by axis.", "Only the nearest neighbours are listed, so longer bonds may be left out.", "The remaining notes are on the crystal's structure and ground state.", "r²SCAN+rVV10 puts Cu's and Ag's filled d levels too high, so such a compound's gap is typically 0.6 to 1.1 eV too narrow, and can close."], "values": {"host_band_gap_eV": 1.46, "stable_charges": [1, -1], "transition_levels": [{"charges": "+1/-1", "above_valence_band_eV": 0.58, "below_conduction_band_eV": 0.88}]}, "structure": {"cell": {"a": 5.596, "b": 6.492, "c": 16.638}, "sites": [["Cu", "8c", 0.1613, 0.0742, 0.1205], ["P", "8c", 0.1975, 0.7161, 0.4072], ["P", "8c", 0.1959, 0.52, 0.996], ["Se", "8c", 0.0095, 0.7447, 0.6807]], "relaxed_in": "r²SCAN+rVV10", "starting_structure": "a calculated one from the Materials Cloud three-dimensional crystals database, as copied in the data set Massive Atomic Diversity"}, "ground_state": {"method": "r²SCAN+rVV10", "program": "our DFT code", "energy_above_hull_meV_per_atom": 0, "magnetic_order": "none"}, "notes_on_the_results": {"notes": ["VASP then ran HSE06 on three of the defect's structures and on the perfect cell, with the atoms held. Those are the states that were stable in r²SCAN or might become so, and the hybrid hasn't tested any other charge. The valence-band top is the perfect cell's highest level, moved by r²SCAN's step from its k-point to the true top, and the gap of 1.5 eV is HSE06's by our DFT code.", "As the Fermi level rises through the gap, the defect's charge goes from +1 to −1. (+1/−1) lies 0.58 eV above the valence-band top and 0.88 eV below the conduction-band bottom. It takes more than one electron at once (negative U), and there the charge 0 lies 0.30 eV higher.", "Counting from the valence-band top, the study from r²SCAN+rVV10's energies, in the same gap, has (+1/−1) at 0.46 eV.", "At a charge of +1, it has 1 P at 1.62 Å, where Se had 1 P at 2.29 Å and 2 Cu at 2.40 to 2.45 Å (of which 2 Cu are now 3.10 to 3.19 Å away), and lies 0.8 Å off the site. At a charge of −1, it has 2 Cu at 1.97 to 2.01 Å, where Se had 1 P at 2.29 Å and 2 Cu at 2.40 to 2.45 Å (of which 1 P is now 2.99 Å away), and lies 0.9 Å off the site."], "on_the_method": {"known_error": "Twenty donors' levels were 0.13 eV from measured ones on average, but the eight deeper than 0.1 eV were 0.3 off and the worst 1.2."}}, "run_times": {"this_property": ["Our DFT code, r²SCAN single point (32 atoms, 18 k-points): 38 s on 4 vCPUs (Intel Xeon).", "Our DFT code, r²SCAN single point (32 atoms, 72 k-points): 14 s on 16 vCPUs (AMD EPYC).", "Our DFT code, r²SCAN single point with band energies, 3 runs (32 atoms, 40 k-points): from 19 s (bands at 23 k-points) to 37 s (bands at 79 k-points) on 16 vCPUs (AMD EPYC), summing to 80 s.", "Our DFT code, HSE06 single point with band energies (32 atoms, 30 k-points, bands at 4 k-points): 69 min on 32 vCPUs (AMD EPYC).", "Our DFT code, r²SCAN single point with band energies (32 atoms, 36 k-points, bands at 4 k-points): 17 s on 16 vCPUs (AMD EPYC).", "Our DFT code, r²SCAN DFPT Γ-point phonons, permittivity and Born charges with their ground state (32 atoms, 40 k-points, further k-points of its own for the field's response): 4.0 min on 16 vCPUs (AMD EPYC).", "pydefect, finite-size charge corrections, 12 runs: 2 to 3 s each on 4 vCPUs, summing to 25 s.", "Its runs, timed or not, include those on the perfect crystal, and the semilocal search for the defect's structures."]}}